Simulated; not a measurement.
{"formula": "K3VO3S", "space_group": "P2_1/m", "property": "point defect", "of": {"defect": "S on O's site", "site": ["O", "2e", 0.6891, 0.25, 0.5157]}, "method": {"name": "r²SCAN supercell at one k-point, searched from several starting structures in PBEsol, relaxed in VASP, given its energies by single points in our DFT code, corrected for its size, and set against HSE06's band edges", "program": "VASP 6.6.1 for the supercells' structures, with our DFT code for their energies, our DFT code for the band edges and the permittivity, and pydefect 0.10.1 for the correction", "known_error": "This sort of defect wasn't checked systematically, but donors' levels deeper than 0.1 eV were 0.4 eV from measured ones on average, and anion vacancies' 0.6 eV, and localised holes were up to 0.8 eV too deep; formation energies were 0.5 eV off for Schottky and Frenkel pairs, nearly all in halides, and a like calculation of neutral oxygen vacancies was 0.8 eV off. All those tests but the oxygen vacancies' had VASP's energies for the supercells, and not our DFT code's. The cells weren't relaxed again in our DFT code, which would usually change the energies only slightly. A capture's relaxation and emission peak are more sensitive to that."}, "notes": ["An electron that might trap itself beside it wasn't sought. Only the nearest neighbours are listed, so longer bonds may be left out. In such a compound of V, HSE06's gap may be too wide as well as too narrow, and the levels' depths err with it. The edges' error also passes into the formation energies of charged states, and of those with a shallow or localised carrier.", "The remaining notes are on the crystal's structure and ground state.", "In a chromate or an alkali metal's vanadate, the gap in r²SCAN can be too wide, as four were by 15 to 23% in our tests."], "caution": "Some of these results are doubtful; see the notes after them.", "structure": {"cell": {"a": 6.595, "b": 5.872, "c": 8.77, "beta": 103.12}, "sites": [["K", "2e", 0.1865, 0.25, 0.0313], ["K", "2e", 0.2551, 0.25, 0.4996], ["K", "2e", 0.7194, 0.25, 0.223], ["V", "2e", 0.8019, 0.25, 0.709], ["O", "2e", 0.6891, 0.25, 0.5157], ["O", "4f", 0.0485, 0.5161, 0.2425], ["S", "2e", 0.5556, 0.25, 0.8475]], "relaxed_in": "r²SCAN", "starting_structure": "a calculated one from the Materials Project"}, "values": {"host_band_gap_eV": 4.34, "stable_charges": [2, 1, 0], "further_charges_may_be_stable": true, "transition_levels": [{"charges": "+2/+1", "above_valence_band_eV": null, "below_conduction_band_eV": null}, {"charges": "+1/0", "above_valence_band_eV": 0.82, "below_conduction_band_eV": 3.52, "kind": "hole localised at the defect"}], "formation_energy_with_fermi_level_at_valence_band_top_eV": {"+2": -0.64, "+1": -0.43, "0": 0.38}, "formation_energy_with_fermi_level_in_mid_gap_eV": 0.38, "growth_for_these_energies": {"favours_the_defect": "most", "chemical_potentials_from_elements_at_0_K_eV": {"S": -2.1, "O": -4.06}, "in_equilibrium_with": ["solid K₃VO₂S₂ from the Materials Project"]}, "opposite_growth": {"chemical_potentials_from_elements_at_0_K_eV": {"S": -0.88, "O": -2.49}, "in_equilibrium_with": ["solid K₃VO₄ (structure by analogy)"], "adds_to_formation_energy_eV": 0.35}, "unpaired_electrons": {"+2": 0, "+1": 1, "0": 0}, "capture_of_a_carrier": {"charge_before": 1, "captures": "electron", "zero_phonon_line_eV": 3.52, "relaxation_energy_eV": 0.84, "mean_phonon_energy_meV": 40, "huang_rhys_factor": 21.0, "classical_barrier_to_nonradiative_capture_eV": 2.14, "emission_peak_if_radiative_eV": 2.68, "emission_width_at_300_K_eV": 0.54}}, "ground_state": {"method": "r²SCAN", "program": "our DFT code", "energy_above_hull_meV_per_atom": 0, "magnetic_order": "none"}, "notes_on_the_results": {"notes": ["Charges from +2 to −2 were calculated, in a supercell of 64 atoms whose images lie 11.3 Å apart. There, at one mean-value k-point, away from Γ, VASP relaxed 17 defect structures with PBEsol, and then, with r²SCAN, the best at each charge that the defect held. A relaxation stops, often at its first step in the second functional, once it is predicted to gain under 4 meV more in the first or 8 meV in the second, and that gain is counted. One that runs out of steps may have up to 50 meV left. The size correction (after Kumagai and Oba) uses a static permittivity of 5.9 to 7.6 by axis. Of two sites it is on the one that is lowest at a charge of 0, by 0.09 eV in PBEsol. Its other charges were started only there, and on another site its levels may differ.", "Aligned by the mean electrostatic potential, HSE06's valence-band top lies 0.43 eV below r²SCAN's, and its conduction-band bottom 0.52 eV above r²SCAN's, whose gap is 3.39 eV with the supercell's settings. Unless it is said below, a deep level stays put while those edges move, so its depth changes by that edge's shift.", "The formation energies and levels are from single points in our DFT code with r²SCAN, at the same k-point, on the structures that VASP relaxed: the perfect cell's and the defect's at charges of +2, +1, 0, −1 and −2, and also as the trapped hole distorts it. The elements' energies are our DFT code's too, as the chemical potentials are. The structures, the spins, the orbitals that decide which states count and the relaxation that follows a capture are VASP's. So are r²SCAN's own gap and band edges above, and the energy by which the perfect crystal traps a carrier, which therefore compares only roughly with the energies here.", "The level (+2/+1) isn't settled, since if the localised hole comes out too deep, it comes out too near the valence band. The crossing (+2/0) doesn't depend on that, and lies 0.51 eV above the valence-band top. At the level (+1/0) the hole is localised on a pair of S that were 3.51 Å apart. Its energy is taken from the orbital that it empties, in the distorted cell with that orbital filled, since r²SCAN would spread it out, and moves with the valence-band top from r²SCAN to HSE06.", "At a charge of 0, it has 1 V at 2.14 Å and 3 K at 2.85 to 3.09 Å, where O had 1 V at 1.69 Å and 3 K at 2.62 to 2.97 Å. At a charge of −1, with one unpaired electron and 78% of the atoms' spin on one V, it has 1 V at 2.22 Å and 4 K at 2.81 to 3.05 Å, where O had 1 V at 1.69 Å and 4 K at 2.62 to 2.97 Å, and lies 0.3 Å off the site. At a charge of +2, it has 1 S at 2.08 Å and 1 V at 2.34 Å, where O had 1 V at 1.69 Å, and lies 1.2 Å off the site, and one S atom has moved 1.4 Å towards the defect's site. At a charge of +1 the defect has the localised hole. It is shared by two S, which close from 3.51 to 3.16 Å and hold 40% and 38% of its orbital.", "At a charge of +1 the defect can capture an electron from the conduction-band bottom, which frees 3.52 eV. The atoms then move, by 3.6 amu^½ Å in mass-weighted distance, and give 0.84 eV to phonons, so the emission peaks at 2.68 eV. Of that relaxation, 0.36 eV is the correction for the cell's size, mostly for the ions' polarisation beyond it. The motion and its forces are only those within the cell. By the forces that set off that motion, the phonons' mean energy is 40 meV, and so the Huang–Rhys factor is 21. That makes the band 0.43 eV wide at half its height in the cold, and 0.54 eV at 300 K. The two states' parabolas cross 2.1 eV up, which is the classical barrier to capture without light. Any error in HSE06's gap passes into these energies. Stiff modes rule the phonons' mean energy, so the Huang–Rhys factor is a lower bound. The electron is taken from its band's edge, though by this method it first traps itself in this crystal, by 0.75 eV, which would lower the zero-phonon line by as much. In our tests in GaN, this method's emission peaks were 0.15 to 0.9 eV too low.", "At a charge of −1, but for the move of the conduction-band bottom to HSE06's, electrons are bound hardly more deeply than in the perfect crystal, if at all, and may lie on the host. So that charge isn't counted. By this method a hole also traps itself in the perfect crystal, by 0.51 eV, so no more than the rest of its depth binds it to the defect. Whether a charge more negative than 0 is stable isn't known, since that turns on an energy that this method can't give.", "These numbers aren't settled, and are only for information. With the Fermi level at the valence-band top, the formation energy came out at 4.14 eV at a charge of −1 and 9.68 eV at −2. Counted from the valence-band top, the runs put the level (+2/+1) at 0.20 eV and the level (0/−1) at 3.75 eV.", "O₂ is taken as no richer than at 1000 K and 1 bar, and all else is at 0 K. With the Fermi level less than 0.43 eV above the valence-band top its energy is below zero, so it would form until it had pushed the Fermi level back. The supercell's shape and volume were held, and the strain around this S reaches its images, so the formation energies may be too high or too low."]}, "run_times": {"this_property": ["Our DFT code, r²SCAN single point (16 atoms, 36 k-points): 10 s on 4 vCPUs (Intel Xeon).", "Our DFT code, HSE06 single point with band energies (16 atoms, 18 k-points, bands at 3 k-points): 74 s on 16 vCPUs (AMD EPYC).", "Our DFT code, r²SCAN single point with band energies (16 atoms, 75 k-points, bands at 4 k-points): 15 s on 4 vCPUs (Intel Xeon).", "Our DFT code, r²SCAN DFPT Γ-point phonons, permittivity and Born charges with their ground state (16 atoms, 36 k-points, further k-points of its own for the field's response): 24 s on 16 vCPUs (AMD EPYC).", "pydefect, finite-size charge corrections, 23 runs: 2 to 4 s each on 4 vCPUs, summing to 62 s.", "Our DFT code, r²SCAN single point, 7 runs (64 atoms, 1 k-point): from 22 s to 85 s (spin-polarised, charged cell) on 4 vCPUs (Intel Xeon), summing to 5.7 min.", "Our DFT code, r²SCAN single point with band energies (16 atoms, 75 k-points, bands at 14 k-points): 21 s on 4 vCPUs (Intel Xeon).", "Its runs, timed or not, include those on the perfect crystal, and any on an element, but not those behind its hull of competing phases."]}}